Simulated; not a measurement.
{"material": "amorphous B₂Si₂O₇ on monolayer MoTe₂", "family": "amorphous insulators on monolayer channels", "design": {"channel": "MoTe2", "host": "Si", "guest": "B", "share": 0.5, "nitrogen": 0}, "what": "one periodic stack of amorphous B₂Si₂O₇ and monolayer MoTe₂, with two interfaces", "formula": "Mo12B30H8O109Si30Te24", "method": "A stack is periodic, with one perfect trigonal prismatic sheet of 12 formula units between the two faces of a film of the insulator. The film was melted and quenched alone by the learned potential PET-MAD, with every mass set to 25 u, and four hydrogens on each face, which extra anions balance (two H₂O in an oxide). Restraints kept it within 21 Å, the anions apart, and each hydrogen on an anion near its face. That potential, with D3's dispersion, laid the sheet on the film and set the stack's height. Then r²SCAN+rVV10 relaxed its atoms for up to about eight steps at Γ, and r²SCAN at one other k-point lined up the sheet and the film's middle by the potentials at their atoms. The insulator's edges are medians over 6 cells of the glass alone, which PET-MAD quenched and r²SCAN relaxed. They are from PBE0 with 1/ε∞ of exact exchange, in one snapshot of PET-MAD's zero-point and 300 K vibrations. The sheet is cut from the 2H crystal, as r²SCAN+rVV10 relaxes that. Its edges are the free sheet's in HSE06, each moved as spin–orbit coupling moves r²SCAN's. The code is our DFT code, but for the crystal, the spin–orbit shifts and the glass's ε∞, which are VASP's.", "check_against_measurements": {"summary": "This method failed its check, against 20 barriers for holes by photoemission on MoS₂ and WS₂ of one or more layers. A change of insulator was 1.31 eV off (root mean square), where 0.5 was allowed and predicting no change gives 1.28. The values were 1.0 eV off, and the worst, one each of TiO₂ and ZnO, 2.5 eV. Three changes of channel on silica were 0.95 eV off, against 0.57. Six conduction edges by internal photoemission were from 0.4 eV too low to 1.4 eV too high. These figures are from before hydrogen was tethered to the anions in the melt. The channel's gap, which the barrier for electrons subtracts, is unchecked, as are the density, the permittivity and the bonds.", "properties": {}}, "caveats": ["The barriers rest on the dipoles of the film's faces, which the potential and the assumed amount of hydrogen set, and the standard errors leave that out. The potential feels no long-range field, and nothing keeps a film unpolarised. So a stack's barriers are for the film's middle, between faces whose own can differ by 2 eV. An insulator that is grown on a sheet may meet it quite differently, and its screening of the sheet's gap isn't included.", "A stack has a gap if r²SCAN gives it over 0.3 eV at its one k-point. The others are averaged in, and the mean is unsound if they are the majority.", "By our own rule, a cell is partly crystallised if its cations' strongest Bragg peak is over half a perfect crystal's. Glassy ones have 0.15 to 0.4 of it, and some lie between.", "The hybrid's gaps of these glasses can miss those of real films by about 2 eV either way. Silica's is 9.9 eV against a measured 8.9 (Afanas'ev and Stesmans, 2000).", "The quick quench leaves defects in some films, such as molecules of water, or silicon with under four anions."], "against_photoemission": "This very pair wasn't compared. In the check's SiO₂ on multilayer MoTe₂, the insulator's conduction edge over the channel's valence edge is 0.28 eV below one group's measured value. This design may miss by another amount.", "this_stack": {"electron_barrier_ev": 3.081, "hole_barrier_ev": 5.972, "r2scan_gap_at_one_k_point_ev": 1.532}, "mean_of_all_stacks": {"electron_barrier_ev": 2.542, "hole_barrier_ev": 6.511, "percent_with_a_gap": 100.0}, "partly_crystallised": false, "strongest_bragg_peak_of_the_cations": 0.136, "closest_pair_across_without_hydrogen": {"atoms": "Te–B", "angstrom": 3.08}, "hydrogens_on_no_anion": 0, "oxygens_with_two_or_more_hydrogens": 1, "silicons_with_under_four_anions": 0, "quench_ps": 14.1, "structure_from_learned_potential": {"lattice_angstrom": [[12.271, 0.0, 0.0], [-6.135, 10.627, 0.0], [0.0, 0.0, 27.774]], "sites_fractional": [["Mo", 0.1762, 0.6739, 0.0633], ["Te", 0.8441, 0.3419, 0.9997], ["Te", 0.8434, 0.3393, 0.1283], ["Mo", 0.3444, 0.0075, 0.0616], ["Te", 0.0077, 0.6714, 0.9993], ["Te", 0.0101, 0.675, 0.1282], ["Mo", 0.1765, 0.1746, 0.0613], ["Te", 0.8422, 0.84, 0.9975], ["Te", 0.8434, 0.8409, 0.1271], ["Mo", 0.3439, 0.5084, 0.0623], ["Te", 0.0089, 0.1743, 0.9971], ["Te", 0.0108, 0.1733, 0.127], ["Mo", 0.5106, 0.8409, 0.0627], ["Te", 0.1759, 0.5074, 0.9982], ["Te", 0.1772, 0.5072, 0.1276], ["Mo", 0.5105, 0.3411, 0.0622], ["Te", 0.1756, 0.0058, 0.997], ["Te", 0.1779, 0.0081, 0.125], ["Mo", 0.6767, 0.6738, 0.0627], ["Te", 0.3443, 0.3418, 0.9973], ["Te", 0.3429, 0.341, 0.1264], ["Mo", 0.8435, 0.0075, 0.0624], ["Te", 0.511, 0.6744, 0.9978], ["Te", 0.51, 0.6738, 0.1272], ["Mo", 0.6767, 0.1738, 0.0632], ["Te", 0.3427, 0.8386, 0.998], ["Te", 0.3442, 0.842, 0.1271], ["Mo", 0.8426, 0.507, 0.0643], ["Te", 0.5118, 0.1745, 0.9975], ["Te", 0.5092, 0.1738, 0.1271], ["Mo", 0.0088, 0.8398, 0.0623], ["Te", 0.6779, 0.5074, 0.9982], ["Te", 0.6752, 0.5069, 0.128], ["Mo", 0.0104, 0.3404, 0.0632], ["Te", 0.6769, 0.0076, 0.9979], ["Te", 0.6774, 0.0072, 0.1275], ["O", 0.6371, 0.9144, 0.2909], ["O", 0.7663, 0.6122, 0.3688], ["B", 0.3854, 0.3817, 0.4973], ["O", 0.3299, 0.866, 0.6324], ["B", 0.5185, 0.758, 0.7727], ["O", 0.3812, 0.1029, 0.6288], ["O", 0.0784, 0.7017, 0.6508], ["Si", 0.654, 0.6432, 0.7357], ["O", 0.1845, 0.1379, 0.5916], ["O", 0.1253, 0.406, 0.5452], ["O", 0.6785, 0.2012, 0.8038], ["B", 0.9263, 0.5138, 0.2561], ["O", 0.1401, 0.4025, 0.7604], ["O", 0.2611, 0.5854, 0.6943], ["O", 0.3986, 0.3002, 0.4684], ["O", 0.8154, 0.0546, 0.4604], ["Si", 0.7062, 0.1557, 0.8557], ["Si", 0.9017, 0.0741, 0.8334], ["O", 0.3426, 0.5713, 0.3358], ["O", 0.4315, 0.3238, 0.7159], ["O", 0.4833, 0.4704, 0.5244], ["O", 0.0961, 0.5833, 0.4149], ["B", 0.0986, 0.4954, 0.2916], ["O", 0.8652, 0.2505, 0.4025], ["O", 0.3176, 0.6827, 0.4018], ["O", 0.2291, 0.8345, 0.2522], ["O", 0.3593, 0.9776, 0.7111], ["O", 0.2685, 0.3716, 0.5012], ["O", 0.5441, 0.4994, 0.3267], ["O", 0.8257, 0.997, 0.7858], ["Si", 0.0438, 0.0796, 0.5687], ["O", 0.5343, 0.8355, 0.8111], ["B", 0.0367, 0.2935, 0.5256], ["B", 0.5834, 0.0821, 0.4321], ["Si", 0.1238, 0.7219, 0.2875], ["O", 0.4282, 0.98, 0.7989], ["Si", 0.0912, 0.2548, 0.766], ["O", 0.0245, 0.1829, 0.5418], ["O", 0.4543, 0.7052, 0.6542], ["O", 0.0344, 0.1968, 0.819], ["O", 0.2846, 0.0807, 0.4729], ["O", 0.0242, 0.8378, 0.7316], ["O", 0.0828, 0.1454, 0.3365], ["O", 0.1698, 0.8695, 0.4952], ["O", 0.5826, 0.2907, 0.7549], ["O", 0.953, 0.6495, 0.8075], ["B", 0.8323, 0.6722, 0.4093], ["O", 0.3265, 0.1199, 0.7697], ["Si", 0.6879, 0.9395, 0.4381], ["B", 0.3067, 0.1877, 0.4496], ["B", 0.4832, 0.4334, 0.2866], ["O", 0.5882, 0.6454, 0.4041], ["O", 0.556, 0.4377, 0.2478], ["O", 0.9886, 0.6443, 0.2608], ["O", 0.8571, 0.5425, 0.8918], ["O", 0.6329, 0.6394, 0.8927], ["B", 0.2192, 0.6571, 0.4307], ["O", 0.6925, 0.7483, 0.3211], ["O", 0.4286, 0.8469, 0.2625], ["O", 0.6541, 0.8071, 0.463], ["O", 0.0175, 0.931, 0.351], ["O", 0.9232, 0.4326, 0.827], ["B", 0.9921, 0.021, 0.3336], ["O", 0.7502, 0.2797, 0.8908], ["O", 0.9791, 0.177, 0.7275], ["O", 0.1781, 0.7402, 0.5656], ["B", 0.9038, 0.7591, 0.7163], ["O", 0.1021, 0.9562, 0.2421], ["Si", 0.8061, 0.9697, 0.6355], ["O", 0.3434, 0.5253, 0.5635], ["B", 0.4607, 0.5373, 0.5591], ["O", 0.4613, 0.7919, 0.3407], ["O", 0.8464, 0.4389, 0.4375], ["Si", 0.1834, 0.8069, 0.6159], ["Si", 0.768, 0.2999, 0.4161], ["Si", 0.8055, 0.4124, 0.8614], ["O", 0.0398, 0.191, 0.4234], ["O", 0.9169, 0.9732, 0.8669], ["O", 0.5801, 0.026, 0.8705], ["O", 0.0241, 0.9184, 0.8099], ["O", 0.6796, 0.2941, 0.3708], ["O", 0.2469, 0.7098, 0.4759], ["Si", 0.7084, 0.1308, 0.6692], ["O", 0.6136, 0.4994, 0.749], ["O", 0.6877, 0.8404, 0.6175], ["O", 0.4339, 0.7421, 0.7377], ["O", 0.017, 0.967, 0.5299], ["Si", 0.2988, 0.1992, 0.7298], ["O", 0.7782, 0.086, 0.6306], ["Si", 0.5784, 0.703, 0.6354], ["O", 0.2618, 0.0381, 0.3292], ["O", 0.0175, 0.428, 0.6872], ["O", 0.2204, 0.1171, 0.6834], ["O", 0.216, 0.1895, 0.2245], ["O", 0.0121, 0.614, 0.4973], ["Si", 0.1339, 0.5026, 0.7243], ["B", 0.6512, 0.2962, 0.794], ["O", 0.6922, 0.3953, 0.8259], ["B", 0.952, 0.89, 0.8499], ["B", 0.5599, 0.1948, 0.3654], ["O", 0.9868, 0.4476, 0.267], ["O", 0.5854, 0.6954, 0.7721], ["Si", 0.1453, 0.9242, 0.3582], ["O", 0.7309, 0.0862, 0.7218], ["O", 0.9118, 0.7783, 0.8747], ["O", 0.5742, 0.9703, 0.4442], ["O", 0.8799, 0.5175, 0.6463], ["O", 0.356, 0.3702, 0.2874], ["Si", 0.9727, 0.5742, 0.442], ["B", 0.9678, 0.8487, 0.5435], ["O", 0.9362, 0.0084, 0.6088], ["O", 0.212, 0.2419, 0.757], ["B", 0.2464, 0.437, 0.5369], ["B", 0.6756, 0.7242, 0.4372], ["B", 0.9501, 0.645, 0.6543], ["B", 0.3688, 0.6789, 0.359], ["B", 0.51, 0.8502, 0.2981], ["O", 0.8069, 0.4475, 0.2399], ["Si", 0.6437, 0.6227, 0.3537], ["O", 0.7701, 0.2815, 0.6699], ["O", 0.4804, 0.1952, 0.3311], ["O", 0.8606, 0.4631, 0.7387], ["O", 0.878, 0.987, 0.313], ["B", 0.5441, 0.3739, 0.74], ["B", 0.163, 0.0763, 0.2332], ["B", 0.3574, 0.9026, 0.2642], ["O", 0.5527, 0.6119, 0.5899], ["O", 0.1532, 0.9231, 0.617], ["O", 0.0958, 0.725, 0.888], ["Si", 0.7315, 0.8944, 0.3272], ["O", 0.8871, 0.7017, 0.6727], ["O", 0.9426, 0.6762, 0.4181], ["Si", 0.9194, 0.1947, 0.4435], ["O", 0.9636, 0.292, 0.4887], ["B", 0.3821, 0.085, 0.3139], ["Si", 0.1506, 0.2254, 0.385], ["O", 0.3539, 0.8195, 0.8697], ["Si", 0.8809, 0.4196, 0.6845], ["O", 0.1186, 0.7919, 0.3351], ["O", 0.8273, 0.9507, 0.6923], ["O", 0.2416, 0.1801, 0.4087], ["O", 0.1369, 0.4174, 0.3091], ["Si", 0.2354, 0.0723, 0.6298], ["B", 0.2103, 0.9571, 0.4598], ["O", 0.1805, 0.9207, 0.4132], ["O", 0.6225, 0.6513, 0.6803], ["O", 0.8192, 0.1252, 0.8599], ["O", 0.4113, 0.0254, 0.2783], ["Si", 0.8408, 0.0524, 0.7321], ["B", 0.3847, 0.6772, 0.6952], ["O", 0.7152, 0.9293, 0.3816], ["Si", 0.15, 0.7321, 0.5094], ["O", 0.9227, 0.7412, 0.5582], ["O", 0.0998, 0.5865, 0.7606], ["O", 0.6693, 0.1935, 0.4538], ["Si", 0.4127, 0.0038, 0.6568], ["O", 0.2316, 0.3738, 0.3746], ["O", 0.8037, 0.732, 0.7455], ["O", 0.7905, 0.7308, 0.4408], ["Si", 0.3261, 0.9885, 0.7658], ["Si", 0.9582, 0.6761, 0.8655], ["O", 0.1885, 0.8822, 0.7849], ["Si", 0.9604, 0.5326, 0.7823], ["B", 0.0749, 0.8742, 0.7761], ["O", 0.515, 0.0871, 0.3935], ["O", 0.5616, 0.0609, 0.6558], ["B", 0.2394, 0.453, 0.339], ["Si", 0.4745, 0.9132, 0.8365], ["O", 0.1702, 0.6233, 0.2998], ["H", 0.1538, 0.9141, 0.2428], ["H", 0.3094, 0.3125, 0.2613], ["H", 0.7568, 0.4881, 0.241], ["H", 0.5061, 0.3851, 0.2217], ["H", 0.6012, 0.6384, 0.8608], ["H", 0.3683, 0.8136, 0.9035], ["H", 0.1729, 0.7601, 0.8694], ["H", 0.723, 0.6868, 0.889]]}, "structure_after_r2scan": {"lattice_angstrom": [[12.271, 0.0, 0.0], [-6.135, 10.627, 0.0], [0.0, 0.0, 27.774]], "sites_fractional": [["Mo", 0.2124, 0.7367, 0.0643], ["Te", 0.8824, 0.4046, 0.0005], ["Te", 0.8818, 0.4035, 0.129], ["Mo", 0.3837, 0.0722, 0.0629], ["Te", 0.0454, 0.7358, 0.9996], ["Te", 0.047, 0.7377, 0.1294], ["Mo", 0.2132, 0.2374, 0.0636], ["Te", 0.8793, 0.9032, 0.9992], ["Te", 0.8808, 0.9042, 0.1286], ["Mo", 0.3819, 0.5728, 0.0646], ["Te", 0.0475, 0.2377, 0.9987], ["Te", 0.0482, 0.237, 0.1292], ["Mo", 0.5489, 0.9031, 0.0644], ["Te", 0.2146, 0.5711, 0.9995], ["Te", 0.2142, 0.5714, 0.1295], ["Mo", 0.5479, 0.4031, 0.064], ["Te", 0.2136, 0.0701, 0.9988], ["Te", 0.2155, 0.0695, 0.1262], ["Mo", 0.7124, 0.7369, 0.0643], ["Te", 0.3815, 0.4055, 0.9996], ["Te", 0.3803, 0.4033, 0.1284], ["Mo", 0.882, 0.0719, 0.064], ["Te", 0.5473, 0.7373, 0.999], ["Te", 0.5479, 0.7376, 0.1299], ["Mo", 0.7137, 0.237, 0.0643], ["Te", 0.3814, 0.9024, 0.9997], ["Te", 0.3814, 0.905, 0.1281], ["Mo", 0.8808, 0.5711, 0.0648], ["Te", 0.5498, 0.2389, 0.9984], ["Te", 0.5474, 0.2368, 0.129], ["Mo", 0.0461, 0.902, 0.0636], ["Te", 0.7144, 0.571, 0.9996], ["Te", 0.7133, 0.5702, 0.1292], ["Mo", 0.0493, 0.4036, 0.0644], ["Te", 0.7146, 0.0708, 0.9995], ["Te", 0.7152, 0.0709, 0.1291], ["O", 0.6238, 0.8969, 0.2916], ["O", 0.7471, 0.5964, 0.3763], ["B", 0.3761, 0.3616, 0.4967], ["O", 0.3245, 0.85, 0.635], ["B", 0.5158, 0.7482, 0.7701], ["O", 0.3793, 0.0868, 0.6253], ["O", 0.0721, 0.686, 0.6502], ["Si", 0.6488, 0.6279, 0.734], ["O", 0.1815, 0.1212, 0.5891], ["O", 0.1154, 0.3798, 0.5482], ["O", 0.6801, 0.1888, 0.8032], ["B", 0.9092, 0.4971, 0.2599], ["O", 0.139, 0.3908, 0.7561], ["O", 0.2608, 0.5756, 0.6915], ["O", 0.3887, 0.2813, 0.4669], ["O", 0.7945, 0.0414, 0.4617], ["Si", 0.709, 0.1449, 0.8556], ["Si", 0.9041, 0.0641, 0.8316], ["O", 0.3319, 0.5548, 0.3372], ["O", 0.4311, 0.3076, 0.7144], ["O", 0.4755, 0.4548, 0.5218], ["O", 0.0746, 0.5723, 0.415], ["B", 0.086, 0.4803, 0.292], ["O", 0.8471, 0.2394, 0.4055], ["O", 0.2936, 0.668, 0.3982], ["O", 0.2168, 0.82, 0.2502], ["O", 0.3748, 0.9799, 0.7107], ["O", 0.2571, 0.3448, 0.5037], ["O", 0.5274, 0.4791, 0.3326], ["O", 0.8246, 0.9864, 0.7843], ["Si", 0.039, 0.0602, 0.5677], ["O", 0.5321, 0.8247, 0.8087], ["B", 0.0256, 0.2709, 0.5265], ["B", 0.5646, 0.0715, 0.4327], ["Si", 0.1127, 0.7075, 0.2852], ["O", 0.4252, 0.9686, 0.8001], ["Si", 0.0889, 0.2432, 0.7621], ["O", 0.0129, 0.1577, 0.5396], ["O", 0.4551, 0.6956, 0.6519], ["O", 0.0346, 0.1872, 0.8151], ["O", 0.2724, 0.0615, 0.4717], ["O", 0.0194, 0.8217, 0.7278], ["O", 0.0675, 0.1274, 0.3374], ["O", 0.16, 0.8511, 0.4957], ["O", 0.5822, 0.2773, 0.7547], ["O", 0.952, 0.638, 0.8042], ["B", 0.8123, 0.6603, 0.4162], ["O", 0.3204, 0.1055, 0.7693], ["Si", 0.6665, 0.9266, 0.4395], ["B", 0.2924, 0.1691, 0.4491], ["B", 0.4632, 0.421, 0.2914], ["O", 0.5671, 0.6294, 0.4087], ["O", 0.5332, 0.4316, 0.2514], ["O", 0.9762, 0.6285, 0.2599], ["O", 0.8592, 0.5338, 0.8893], ["O", 0.6469, 0.6951, 0.8873], ["B", 0.1997, 0.6416, 0.4292], ["O", 0.6735, 0.7293, 0.326], ["O", 0.4184, 0.8372, 0.2612], ["O", 0.6297, 0.795, 0.4657], ["O", 0.0058, 0.9142, 0.3522], ["O", 0.9239, 0.4215, 0.8246], ["B", 0.9775, 0.0024, 0.3353], ["O", 0.7546, 0.2699, 0.89], ["O", 0.9745, 0.1644, 0.7243], ["O", 0.1783, 0.7262, 0.5659], ["B", 0.8982, 0.7442, 0.7134], ["O", 0.094, 0.9539, 0.2407], ["Si", 0.8051, 0.9529, 0.6348], ["O", 0.334, 0.4986, 0.5661], ["B", 0.4535, 0.5184, 0.5582], ["O", 0.4431, 0.7762, 0.3391], ["O", 0.828, 0.4269, 0.4408], ["Si", 0.1798, 0.791, 0.6163], ["Si", 0.7495, 0.2889, 0.4183], ["Si", 0.8084, 0.402, 0.8606], ["O", 0.0183, 0.1728, 0.4231], ["O", 0.9262, 0.966, 0.8634], ["O", 0.5826, 0.0148, 0.8697], ["O", 0.0293, 0.9078, 0.8057], ["O", 0.664, 0.2845, 0.3724], ["O", 0.2333, 0.6893, 0.4751], ["Si", 0.7076, 0.1159, 0.6661], ["O", 0.609, 0.485, 0.7484], ["O", 0.6886, 0.8235, 0.6159], ["O", 0.4322, 0.7342, 0.7348], ["O", 0.0097, 0.9454, 0.5296], ["Si", 0.2972, 0.1847, 0.728], ["O", 0.779, 0.0699, 0.6286], ["Si", 0.5761, 0.6873, 0.6334], ["O", 0.2515, 0.024, 0.3317], ["O", 0.0174, 0.4179, 0.6832], ["O", 0.2211, 0.1014, 0.6812], ["O", 0.204, 0.19, 0.2297], ["O", 0.002, 0.5959, 0.5005], ["Si", 0.1327, 0.492, 0.7209], ["B", 0.6524, 0.2835, 0.7937], ["O", 0.6938, 0.3829, 0.8251], ["B", 0.9605, 0.882, 0.8468], ["B", 0.5451, 0.1849, 0.3651], ["O", 0.9695, 0.4307, 0.2712], ["O", 0.5815, 0.6846, 0.7686], ["Si", 0.1334, 0.9064, 0.3581], ["O", 0.7258, 0.07, 0.719], ["O", 0.9229, 0.7726, 0.8722], ["O", 0.5542, 0.9592, 0.4448], ["O", 0.8742, 0.5024, 0.644], ["O", 0.3356, 0.3583, 0.2938], ["Si", 0.955, 0.5613, 0.4454], ["B", 0.9656, 0.8295, 0.5449], ["O", 0.937, 0.991, 0.6095], ["O", 0.209, 0.2297, 0.7521], ["B", 0.2362, 0.4102, 0.5397], ["B", 0.6534, 0.7119, 0.4411], ["B", 0.9432, 0.6299, 0.652], ["B", 0.3511, 0.6635, 0.3573], ["B", 0.496, 0.836, 0.297], ["O", 0.7855, 0.4301, 0.2499], ["Si", 0.6242, 0.6046, 0.359], ["O", 0.7706, 0.2667, 0.6669], ["O", 0.4685, 0.1834, 0.3295], ["O", 0.8597, 0.4488, 0.7362], ["O", 0.8614, 0.9664, 0.3165], ["B", 0.5427, 0.3593, 0.7394], ["B", 0.1543, 0.0752, 0.2332], ["B", 0.3442, 0.8897, 0.2624], ["O", 0.5484, 0.5976, 0.5871], ["O", 0.1505, 0.9076, 0.6157], ["O", 0.0986, 0.7047, 0.8836], ["Si", 0.7142, 0.8764, 0.3296], ["O", 0.8792, 0.6865, 0.6696], ["O", 0.9231, 0.6667, 0.4267], ["Si", 0.9015, 0.1802, 0.4449], ["O", 0.9517, 0.275, 0.4911], ["B", 0.3691, 0.0714, 0.3133], ["Si", 0.1321, 0.2089, 0.3858], ["O", 0.3565, 0.8051, 0.8699], ["Si", 0.8793, 0.406, 0.6818], ["O", 0.1075, 0.7764, 0.3335], ["O", 0.8233, 0.9344, 0.6918], ["O", 0.2206, 0.1619, 0.4109], ["O", 0.1267, 0.403, 0.3085], ["Si", 0.234, 0.057, 0.6276], ["B", 0.1982, 0.9371, 0.4594], ["O", 0.1656, 0.8973, 0.4133], ["O", 0.6157, 0.6313, 0.6782], ["O", 0.822, 0.1143, 0.8587], ["O", 0.3955, 0.0121, 0.2771], ["Si", 0.8373, 0.0389, 0.7306], ["B", 0.384, 0.6682, 0.6926], ["O", 0.6948, 0.9141, 0.3834], ["Si", 0.1415, 0.7143, 0.5103], ["O", 0.9247, 0.7243, 0.5618], ["O", 0.0983, 0.5747, 0.7574], ["O", 0.6487, 0.1821, 0.4554], ["Si", 0.4139, 0.9922, 0.6551], ["O", 0.213, 0.3576, 0.3763], ["O", 0.7989, 0.7172, 0.7429], ["O", 0.7695, 0.7214, 0.4461], ["Si", 0.328, 0.9781, 0.7647], ["Si", 0.9623, 0.6652, 0.8628], ["O", 0.1883, 0.8655, 0.7781], ["Si", 0.9593, 0.5206, 0.78], ["B", 0.0748, 0.8599, 0.7717], ["O", 0.4985, 0.0772, 0.3935], ["O", 0.5622, 0.0465, 0.6504], ["B", 0.2282, 0.4361, 0.3388], ["Si", 0.4748, 0.902, 0.8368], ["O", 0.16, 0.6093, 0.2981], ["H", 0.1421, 0.9097, 0.2377], ["H", 0.2874, 0.3023, 0.267], ["H", 0.7406, 0.4754, 0.246], ["H", 0.4831, 0.3934, 0.223], ["H", 0.6327, 0.7194, 0.856], ["H", 0.3693, 0.7998, 0.904], ["H", 0.1793, 0.7437, 0.8674], ["H", 0.7348, 0.7188, 0.8872]]}, "definitions": "The barrier for holes is the channel's valence edge less the insulator's, and that for electrons is the insulator's conduction edge less the channel's. By our own rule, the glass's valence edge passes over one filled level for every 20 anions, which in oxides usually puts it 0.2 to 0.7 eV under the highest, and with nitrogen can put it further. Its conduction edge passes over up to as many empty levels that are spread over fewer than ten atoms.", "run_times": ["r²SCAN and HSE06 on the channel in our DFT code, 2 runs (3 to 12 atoms): 17 to 235 s each on 16 vCPUs (AMD EPYC, Intel Xeon).", "melt, quench and vibrations of the glass with PET-MAD, 6 runs (121 atoms): 1,122 to 1,188 s each on 4 vCPUs (Intel Xeon).", "r²SCAN relaxation of the glass in our DFT code, 6 runs (121 atoms): 136 to 361 s each on 16 vCPUs (AMD EPYC, Intel Xeon).", "levels of the glass in our DFT code, once with HSE06 and twice with dielectric-dependent PBE0, 6 runs (121 atoms): 180 to 384 s each on 16 vCPUs (AMD EPYC, Intel Xeon).", "melt and quench of the film with PET-MAD, 16 runs (177 atoms): 1,316 to 3,251 s each on 4 vCPUs (AMD EPYC, Intel Xeon).", "relaxation of the sheet on the film with PET-MAD and D3, 16 runs (213 atoms): 492 to 1,033 s each on 4 vCPUs (AMD EPYC, Intel Xeon).", "r²SCAN+rVV10 relaxation of the stack in our DFT code, 16 runs (213 atoms): 92 to 293 s each on 16 vCPUs (AMD EPYC, Intel Xeon)."]}